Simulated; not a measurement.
{"formula": "ScZr2P3", "space_group": "Pnma", "property": "optical response and colour of a metal", "method": {"name": "r²SCAN", "program": "dft", "known_error": "In our tests on 21 metals, its reflectance near 633 nm missed the measured one by 4 percentage points in the median, but by 19 to 28 in copper, TiN and AuAl₂, and in an earlier test by 38 in VN."}, "notes": ["The spectrum is that of independent particles, without local fields or spin–orbit coupling. The free electrons' damping isn't calculated, but taken as 0.1 eV. The transitions between bands are smeared by 0.1 eV, and their lifetimes, which would smooth peaks and dips, are left out.", "A reflectance is a flat surface's at normal incidence, and the colour is that of its mirror reflection in daylight. They and ε are means over polarisations. The film is free-standing and has that mean ε, and the sunlight is AM1.5G. The sphere is far smaller than the wavelength, and a value for a range is a mean over photon energy. The dip is the lowest clear local minimum from 390 to 750 nm, and its place is only rough.", "The lowest plasmon is taken as the first energy at which ε₁ rises through zero with an ε₂ under 2, or under 5 if that zero is sharp. The strongest peak of energy loss can lie far higher. Over 8 eV ε₁ often grazes zero, so the plasmon can be many eV wide, and another zero could have counted. Its energy hasn't been tested against measurement."], "structure": {"cell": {"a": 7.487, "b": 5.298, "c": 11.223}, "sites": [["Sc", "4c", 0.1251, 0.25, 0.0825], ["Zr", "4c", 0.1239, 0.25, 0.7504], ["Zr", "4c", 0.1247, 0.25, 0.4172], ["P", "4c", 0.3737, 0.25, 0.9173], ["P", "4c", 0.3748, 0.25, 0.2499], ["P", "4c", 0.3751, 0.25, 0.583]], "relaxed_in": "r²SCAN", "starting_structure": "a calculated one from the Alexandria database"}, "values": {"unscreened_plasma_energy_of_free_electrons_eV": 4.99, "least_unscreened_plasma_energy_over_polarisations_eV": 4.47, "polarisation_of_plasmon_and_onset": "along b", "lowest_plasmon_eV": 18.4, "interband_onset_eV": null, "reflectance_percent": {"450 nm": 37, "550 nm": 35, "633 nm": 32, "650 nm": 32}, "permittivity_at_633_nm": {"ε1": 3.2, "ε2": 7.6}, "dip_in_reflectance": {"wavelength_nm": 630, "reflectance_percent": 32}, "interband_ε2": {"0.5 eV": 32, "0.75 eV": 12, "1 eV": 8.9, "1.25 eV": 7.1, "1.5 eV": 7.0, "2 eV": 7.4, "3 eV": 12, "5 eV": 9.6}, "colour_CIELAB": {"L*": 65, "a*": -2, "b*": -4, "C*": 4}, "sunlight_absorbed_by_an_opaque_piece_percent": 47, "daylight_through_a_10_nm_film_percent": 43, "width_of_hyperbolic_range_eV": 0.0, "absorption_of_a_small_sphere_in_water_um2_per_um3": {"400 to 700 nm": 16, "700 to 1350 nm": 13}, "mean_interband_ε2_from_800_to_2500_nm": 11}, "ground_state": {"method": "r²SCAN", "program": "dft", "energy_above_hull_meV_per_atom": 17, "magnetic_order": "none"}, "notes_on_the_results": {"notes": ["The free electrons' plasma energy is 4.99 eV (5.0 along a, 5.5 along b and 4.5 along c). The plasmon is given for light polarised along b, where the crystal conducts best. That polarisation's ε₁ first rises through zero at 1.78 eV, but with an ε₂ of 7.7 that is too damped to count as a plasmon. The lowest zero that is sharp, or has little loss, is the plasmon at 18.40 eV.", "Up to 8 eV, the mean ε₂ of the transitions between bands has local peaks of 12 at 3.4 eV and 9.0 at 6.8 eV. For light polarised along b, the ε₂ of the transitions between bands is already over 1 at 0.3 eV, the lowest energy that is looked at, so no onset is given. A clear window, in which it stays under 1 just above the plasmon, is looked for only where the plasmon lies under 5 eV.", "At 633 nm, depending on the polarisation, it reflects 32% along a, 30% along b and 32% along c, a contrast of 2 points.", "Between 0.5 and 5 eV, a small sphere of it in water absorbs with its most prominent peak at 1.55 eV, where its cross-section for each volume is 21 μm² per μm³ and ε is −2.8 + 7.5i for the polarisation that absorbs most. By 5 eV that cross-section has risen further, to 45. The sphere's plasmon needs ε₁ near −3.5 and a small ε₂.", "From 1.68 eV to 1.78 eV, ε₁ is negative for one polarisation and positive for another, and that is the widest of several such stretches. But to count as hyperbolic it has to be larger in size than ε₂ in both, and no such range is 0.05 eV wide. Within that stretch it comes nearest at 1.71 eV, where ε is 0.57 + 7.5i along a, −0.65 + 8.1i along b and 0.03 + 7.4i along c."]}, "run_times": {"this_property": ["r²SCAN single point with independent-particle optics (24 atoms, 140 k-points, 70-point k-mesh for the optics, 293 bands, k·p interpolation between the k-points): 2.0 min on 16 vCPUs (AMD EPYC)."]}}